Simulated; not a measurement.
{"formula": "LiMn4O8", "space_group": "P2_12_12_1", "property": "altermagnetism and spin splitting", "method": {"name": "r²SCAN+U (U = 1.7 eV on Mn)", "program": "dft", "known_error": "Its classing of a given order agreed with a second analysis for all 137 antiferromagnets in our tests, and r²SCAN overstated the largest splitting by 40% in the one metal that we set against photoemission (Yang et al., arXiv:2405.12575)."}, "notes": ["These values belong to the calculated collinear order, which may well not be the real one, and another order would have others.", "The remaining notes are on the crystal's structure and ground state.", "In our tests on oxides, the gap in r²SCAN with a U missed measured ones by 0.5 eV on average, and was about as often too wide as too narrow.", "r²SCAN+U can choose the wrong magnetic order, or give one to a crystal that really has none.", "With a U, an order of the d orbitals can distort a crystal far more than it really does."], "structure": {"cell": {"a": 8.079, "b": 8.092, "c": 8.36}, "sites": [["Li", "4a", 0.0052, 0.0047, 0.4991], ["Mn", "4a", 0.1205, 0.8719, 0.8741], ["Mn", "4a", 0.1216, 0.1263, 0.1249], ["Mn", "4a", 0.1251, 0.3825, 0.3658], ["Mn", "4a", 0.127, 0.6243, 0.614], ["O", "4a", 0.1043, 0.8994, 0.1342], ["O", "4a", 0.1051, 0.111, 0.8994], ["O", "4a", 0.1155, 0.616, 0.3865], ["O", "4a", 0.1162, 0.3894, 0.5931], ["O", "4a", 0.1346, 0.631, 0.8466], ["O", "4a", 0.1359, 0.1473, 0.3553], ["O", "4a", 0.1371, 0.3676, 0.1348], ["O", "4a", 0.1456, 0.8572, 0.6197]], "relaxed_in": "r²SCAN+U (U = 1.7 eV on Mn)", "starting_structure": "a measured one from the Crystallography Open Database"}, "values": {"is_altermagnet": true, "largest_spin_moment_within_a_sphere_μB": 3.36, "wave_type": "d", "mean_splitting_in_the_top_1_eV_of_filled_states_eV": 0.013, "mean_splitting_in_the_bottom_1_eV_of_empty_states_eV": 0.011, "largest_splitting_in_those_filled_states_eV": 0.049, "is_clearly_below_other_sorts_of_order": null}, "ground_state": {"method": "r²SCAN+U", "program": "dft", "energy_above_hull_meV_per_atom": 34, "magnetic_order": "antiferromagnetic"}, "notes_on_the_results": {"notes": ["In the calculated order, spins are parallel out to 2.81 Å, and opposed in all of the Mn2–Mn4 pairs at 2.83 Å and in all of the Mn3–Mn4 pairs at 2.85 Å. An element's sites are numbered as they come in the structure. The real crystal's pattern can be another.", "It is an altermagnet, of d-wave type. No translation or inversion takes one spin's atoms to the other's, but a twofold screw rotation does. So the two spins' bands are split, with a sign that changes across two surfaces through Γ. Of the orders that were searched, the best that isn't an altermagnet lies 1.5 meV per Mn higher. That compares the best order of each sort on the structure and k-points of the search's rougher runs, and so leaves out what each gains by relaxing. An order that alternates from cell to cell is no altermagnet. For each of the 7 distinct ways to double the cell, the one that is most like this order was also run, with no atom moved from this order's own relaxed structure. The lowest of those, which alternates across the (001) planes, lies 2.5 meV per Mn higher. The energy that is given for the best other order counts the lowest of the doubled cells too.", "The splittings leave out spin–orbit coupling, and are between each band and the same band of the other spin at its k-point. A mean splitting is over a mesh of 251 k-points that is skewed to keep off the planes where symmetry allows no splitting. The largest splitting found in the top 1 eV of the filled states is 0.049 eV, between −0.06 and −0.01 eV from the valence top, at a point near k = (0.22, 0.25, 0.25). Bands are paired in order of energy, which understates a splitting where they cross. Here k is in the reciprocal axes of the conventional cell.", "Its class and wave type belong to the distorted crystal, and can be others in space group P2_13, with which the relaxation began.", "The remaining notes are on the crystal's structure and ground state.", "The crystal's relaxation began in space group P2_13 with 52 atoms in the primitive cell, and didn't keep that symmetry."]}, "run_times": {"this_property": ["r²SCAN+U single point with band energies (52 atoms, 96 k-points, bands at 125 k-points, spin-polarised): 6.7 min on 16 vCPUs (Intel Xeon).", "r²SCAN+U single point, 8 runs (spin-polarised): from 31 s (52 atoms, 32 k-points) to 3.7 min (104 atoms, 16 k-points) on 16 vCPUs (Intel Xeon), summing to 19 min.", "Together these used 6.8 vCPU-hours."]}}